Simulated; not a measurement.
{"what": "the O 1s and N 1s XPS lines at a defect", "defect": "La in place of Al", "place": "3.6 Å from the electrode's outer plane at interface 1, in the amorphous Al₂O₃", "stack": "amorphous Al₂O₃ between TiN(001) electrodes with 5.2 more O per nm²", "series": ["XPS lines: Impurities in place of the oxide's cation at interface 1, in a stack of amorphous Al₂O₃ between TiN(001) electrodes with 5.2 more O per nm², by the element", "XPS lines: La in place of the oxide's cation at the interface, for amorphous Al₂O₃ between electrodes, by the electrode"], "model": "The clean cell has 312 atoms and an area of 116 Å², with sides of 10.8 and 10.8 Å. It repeats the electrode and the oxide with no vacuum, so it's a shorted capacitor with two interfaces, whose outer planes of metal are 18.9 Å apart. The electrode is 5 atomic planes of rock-salt TiN(001). It has r²SCAN's lattice. The oxide has 6 O atoms beyond its formula for each interface. So thin a glass lies partly in layers along the electrodes. The learned potential PET-MAD melted the oxide and cooled it over 19 ps to its bulk's density, with springs that kept the electrode whole and the layers from mixing. r²SCAN took the lowest of 3 such stacks, tried 14 local disturbances on it (none of the last round lowered it by over 0.06 eV), and relaxed its atoms and period. It is one model, and a real interface has many structures. A barrier comes from a straight line through the oxide's inner potentials, extended towards the metal, though in a glass they can bend. ", "method": "XPS binding energies by ΔSCF in VASP 6.6.1, with plane waves to 420 eV and PAW potentials, in the meta-GGA r²SCAN, the meta-GGA LAK and the GGA PBEsol, each self-consistent. A binding energy is the total energy with one core electron taken from one atom, less the ground state's, with the atoms held. The valence electrons relax about the hole. The hole is spherical and has no spin, and the other core electrons are frozen, so there are no multiplets, spin–orbit splittings, satellites or widths. The structures were relaxed beforehand in our DFT code's r²SCAN. The runs have the one k-point (¼, ¼, 0), 0.2 eV of Gaussian smearing and no spin. The electron goes to the Fermi level, so the cell stays neutral. The hole's periodic images are removed by this study's own model of a Gaussian charge between grounded plates, with the oxide's calculated optical permittivity. The metal's electrons screen the hole, partly on its own atom, whose gain is counted in the bands within about 1 eV of the Fermi level. Holes are made only in the metal and within about 5.5 Å of it, since in so small a cell a further one and its images can pull the oxide's conduction band down to the Fermi level. The defect has the lowest form that a search found near its site, from starts that were built by rule or proposed by learned potentials. It's named as it was built, and its bonds show what it became. Only a few of the added and near atoms have a hole. Most near ones were picked for a bond to an added atom or for the largest change of their potential in our DFT code, so they aren't typical. The Fermi level sets its charge. Its own images are removed by that model too, with the static permittivity and a charge that is fitted to the far atoms' levels. The PAW files are Al_GW, La, N, O and Ti_sv. Where mixing didn't settle, a run went on by direct minimisation, and any error from FEXCP is that first try's.", "known_errors": "Against measurements, this study's HSE06 values (r²SCAN's at metals) were off on average by 0.32 eV (28.4%) in 55 shifts of atoms at interfaces or defects (with the right sign in 50 of the 51 of 0.3 eV or more), 0.33 eV (12.1%) in 16 shifts between layers (with the right sign in 16 of the 16 of 0.3 eV or more) and 0.42 eV (42% of a typical shift of 1 eV) in 38 lines counted from another element's or from a metal's Fermi level. Our marks are 25% with nine right signs in ten for each of the first two groups, and 0.5 eV for the third. By those, the first misses. Without GeO₂'s values, whose miss led us to change Ge's PAW file, the first group was 0.29 eV (26.6%) off, and the first misses. 49 more measured values have no calculated one. A measured peak's assignment to a bonding is itself often inferred, and some were measured on another shell, as Ga's and Ge's 3d. Of the shifts in the first two groups, O's 12 were 0.50 eV (32.1%) off. As a test of the frozen core, HSE06's shifts between gas molecules were set against all-electron ΔSCF in PySCF: O 1s was, on average over 15 shifts, 0.02 eV (1%) off; N 1s was, on average over 5 shifts, 0.07 eV (2%) off. The oxide's binding energies include this model's interface dipole, and are probably too high: against 18 measurements, such stacks' barriers for electrons in our DFT code's HSE06 were 0.8 eV off on average (25%) with oxidised interfaces and 1.3 eV (42%) with stoichiometric ones, mostly too low. In r²SCAN, in two stacks on Ru, a 4 × 4 mesh of k-points lowered the metal's line by 0.12 to 0.13 eV, which can be most of a metal atom's shift, and six of the oxide's by up to 0.06 eV (6% of a shift of 1 eV). In four stacks, twice the area moved eight of the oxide's lines by −0.07 to +0.12 eV. It raised most those whose hole draws part of an electron into the oxide, as happens where the barrier is low. ", "notes": ["With the defect, La313 lies 2.0 Å from the site of Al175, on which it was put; 5 bonds beyond the defect's own atoms have formed or broken, so the changes include a rearrangement of the stack.", "No hole was made on La, as in tests that pulled its empty 4f shell under the filled levels, and didn't converge."], "conventions": "A shift is positive where the binding energy is higher, and counts from a layer's mean line in the clean stack: O 1s from that of the amorphous Al₂O₃ and N 1s from that of the electrode. A mean line is that of the layer's regular inner atoms, with their mean initial state and the mean screening of up to three of them. In the oxide they are those 3 to 5.5 Å from the metal, which screens them more than it would a thick film, and so unevenly that this zero is uncertain by a few tenths of an eV. A shift's initial-state part is that of the core's Kohn–Sham level in the ground state, and its final-state part is the rest, which comes from how the hole is screened. Each binding energy is calculated as a difference from the same line in a gas, and put on an absolute scale by the measured O 1s at 539.9 eV in H₂O (as given in Huang, J. Chem. Theory Comput., 20, 7990, 2024) and N 1s at 405.56 eV in NH₃ (as given in Huang, J. Chem. Theory Comput., 20, 7990, 2024). A shift uses no measured value. Bader charges are our DFT code's, in r²SCAN, without the hole. Atoms keep their numbers in the clean stack. A depth counts from the plane that divides two layers, which an interface's own atoms can lie on either side of. Added atoms follow the last. A change is an atom's binding energy with the defect, less its own in the clean stack. Places in Å count from the defect's centre, with z across the layers.", "mean_lines_of_the_clean_stack": [{"line": "N 1s", "layer": "electrode", "inner_atoms": 13, "of_which_a_hole_counts_in_the_mean": 1, "shift_eV": "the zero", "N 1s binding energy from the Fermi level, eV": {"r²SCAN": 397.29, "LAK": 397.24, "PBEsol": 397.5}, "standard_deviation_of_their_initial_state_shifts_in_PBEsol_eV": 0.02}, {"line": "O 1s", "layer": "amorphous Al₂O₃", "inner_atoms": 29, "of_which_a_hole_counts_in_the_mean": 3, "shift_eV": "the zero", "O 1s binding energy from the Fermi level, eV": {"r²SCAN": 530.75, "LAK": 530.79, "PBEsol": 530.82}, "standard_deviation_of_their_initial_state_shifts_in_PBEsol_eV": 0.58, "part of the line that is screening by the other layers, in the continuum model, eV": -0.48}], "the_same_atoms_in_the_clean_stack": [{"atom": "O150", "place": "3.9 Å into the amorphous Al₂O₃ from the electrode's outer plane at interface 1", "bonds_angstrom": {"Al175": 1.841, "Al212": 1.902, "Al224": 1.912}, "bond_angles_degrees": [95, 105, 127], "bader_charge": -1.69, "O 1s shift, eV": {"r²SCAN": -0.71, "LAK": -0.72, "PBEsol": -0.68}, "parts_of_PBEsol's_shift_eV": {"initial_state": -0.38, "final_state": -0.3}, "O 1s binding energy from the Fermi level, eV": {"r²SCAN": 530.05, "LAK": 530.07, "PBEsol": 530.15}, "its_gain_of_electrons_with_the_hole_in_r²SCAN": 0.0}, {"atom": "N113", "place": "in the electrode's outer plane at interface 1", "bonds_angstrom": {"Ti95": 2.046, "Ti117": 2.137, "Ti124": 2.17, "Ti118": 2.173, "Ti125": 2.205, "Al175": 2.339}, "bader_charge": -1.77, "N 1s shift, eV": {"r²SCAN": -0.87, "LAK": -0.9, "PBEsol": -0.82}, "parts_of_PBEsol's_shift_eV": {"initial_state": -0.74, "final_state": -0.08}, "N 1s binding energy from the Fermi level, eV": {"r²SCAN": 396.42, "LAK": 396.34, "PBEsol": 396.68}}], "with_the_defect": [{"place": "3.6 Å into the amorphous Al₂O₃ from the electrode's outer plane at interface 1", "new_bonds_angstrom": {"Al148–O290": 2.12, "O150–La313": 2.39, "O164–La313": 2.61, "O192–La313": 2.56, "O223–La313": 2.7, "O256–La313": 2.73, "Al257–O310": 2.1, "O272–La313": 2.3, "Al280–O297": 2.22, "O302–La313": 2.46}, "broken_bonds_angstrom": {"Al186–O223": 2.7, "Al235–O278": 2.61}, "atoms_with_a_hole": [{"atom": "O150", "which": "bonded to the added La", "place": "4.2 Å into the amorphous Al₂O₃ from the electrode's outer plane at interface 1", "bonds_angstrom": {"Al212": 1.828, "Al224": 1.892, "La313": 2.388}, "bond_angles_degrees": [102, 117, 126], "bader_charge": -1.6, "O 1s shift, eV": {"r²SCAN": -0.91, "LAK": -0.94, "PBEsol": -0.85}, "parts_of_PBEsol's_shift_eV": {"initial_state": -0.3, "final_state": -0.55}, "O 1s binding energy from the Fermi level, eV": {"r²SCAN": 529.84, "LAK": 529.85, "PBEsol": 529.98}, "its_gain_of_electrons_with_the_hole_in_r²SCAN": 0.0, "change_eV": {"r²SCAN": -0.21, "LAK": -0.22, "PBEsol": -0.17}, "parts_of_PBEsol's_change_eV": {"initial_state": 0.08, "final_state": -0.25}}, {"atom": "N113", "which": "4.0 Å from the defect's centre", "place": "in the electrode's outer plane at interface 1", "bonds_angstrom": {"Ti95": 2.042, "Ti117": 2.119, "Ti118": 2.134, "Ti124": 2.149, "Ti125": 2.166}, "bader_charge": -1.67, "N 1s shift, eV": {"r²SCAN": -0.99, "LAK": -1.02, "PBEsol": -0.95}, "parts_of_PBEsol's_shift_eV": {"initial_state": -0.84, "final_state": -0.11}, "N 1s binding energy from the Fermi level, eV": {"r²SCAN": 396.3, "LAK": 396.22, "PBEsol": 396.55}, "change_eV": {"r²SCAN": -0.12, "LAK": -0.12, "PBEsol": -0.13}, "parts_of_PBEsol's_change_eV": {"initial_state": -0.1, "final_state": -0.03}}], "near_atoms_angstrom": {"La313": [0.0, 0.0, 0.0], "O272": [-1.16, 0.86, -1.79], "O150": [-0.99, -2.08, 0.62], "O302": [1.57, -0.87, -1.68], "O192": [-0.76, 0.89, 2.28], "O164": [-2.58, 0.21, 0.32], "O223": [1.04, 2.29, 1.01], "O256": [1.56, -0.81, 2.08], "Al252": [0.52, 0.04, 3.21], "O207": [1.76, -2.8, 0.24], "Al224": [-2.83, -1.71, 0.4], "Al169": [-2.96, 0.5, -1.46], "Al277": [2.79, -1.74, -0.76], "O255": [-2.65, -1.42, -1.62], "Al262": [-2.56, 0.51, 2.23], "Al135": [1.9, 2.91, -0.42], "O306": [3.53, -0.51, 0.26], "N113": [-0.53, -1.23, -3.74]}, "PBEsol's initial-state changes of the near atoms' lines, with no hole, eV": {"O272 1s": -0.1, "O150 1s": 0.08, "O302 1s": -0.09, "O192 1s": 0.81, "O164 1s": 0.51, "O223 1s": 0.28, "O256 1s": 1.06, "Al252 2p": 0.57, "O207 1s": 0.36, "Al224 2p": 0.18, "Al169 2p": 0.16, "Al277 2p": 0.0, "O255 1s": -0.03, "Al262 2p": 0.25, "Al135 2p": -0.05, "O306 1s": 0.41}}], "agreement_of_the_functionals_on_the_changes": {"margin": 0.1, "all methods": {"on_each_atom's_sign": {"agree": 2, "disagree": 0}, "on_each_pair's_order": {"agree": 0, "disagree": 0, "too_close_to_tell": 1}}, "LAK against r²SCAN": {"on_each_atom's_sign": {"agree": 2, "disagree": 0}, "on_each_pair's_order": {"agree": 0, "disagree": 0, "too_close_to_tell": 1}, "mean_difference": -0.005, "mean_absolute_difference_as_percent_of_the_mean_size": 3.0, "mean_absolute_difference_in_changes_between_atoms_as_percent_of_their_mean_size": null}, "PBEsol against r²SCAN": {"on_each_atom's_sign": {"agree": 2, "disagree": 0}, "on_each_pair's_order": {"agree": 0, "disagree": 0, "too_close_to_tell": 1}, "mean_difference": 0.015, "mean_absolute_difference_as_percent_of_the_mean_size": 15.2, "mean_absolute_difference_in_changes_between_atoms_as_percent_of_their_mean_size": null}}, "median minutes for one hole on 32 CPUs, with each functional starting from the last one's orbitals": {"PBEsol": 9.1, "r²SCAN": 7.0, "LAK": 4.2}, "run_times": ["single points of the ground state in VASP, in PBEsol, then r²SCAN, then LAK, 2 runs (312 atoms): 1,322 to 1,860 s each on 32 vCPUs (AMD EPYC).", "single points with a core hole in VASP, in PBEsol, then r²SCAN, then LAK, 8 runs (312 atoms): 962 to 1,557 s each on 32 vCPUs (AMD EPYC, Intel Xeon)."]}